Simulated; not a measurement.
{"property": "XPS core-level shifts at a defect", "host": "zinc-blende GaSb", "formula": "GaSb", "space_group": "F-43m", "defect": "Be on a site of Ga next to Te on a site of Sb", "symbol": "Be_Ga–Te_Sb(0)", "charge": 0, "series": ["Core-level shifts of Be in zinc-blende GaSb", "Core-level shifts of Te in zinc-blende GaSb", "Core-level shifts of the host's atoms around a guest on a site of Ga next to Te on a site of Sb in zinc-blende GaSb"], "method": "Every value is calculated by DFT, and not measured, in the plane-wave PAW program VASP 6.6.1. The cell has 216 sites, on a lattice from r²SCAN in our DFT code, with one mean-value k-point, a cutoff of 410 eV, a finer grid for the density than usual and the PAW files Be_GW, Ga_GW, Sb_d_GW and Te_GW. The start is the lowest state of this charge in an earlier search of many sites, shapes and spins, in r²SCAN and HSE06. Its relaxation is in the meta-GGA r²SCAN, as a closed shell. That state's bonds, charges and core levels are used to choose at most three atoms, within 5.5 Å of the defect. On that structure, r²SCAN, the screened hybrid HSE06 and the GGA PBEsol give each one's binding energy as the difference of two total energies (ΔSCF), without and with a whole core hole. Its electron leaves the cell, the valence electrons relax, and the atoms and the other core electrons are held. The hole has no spin, and there is no spin–orbit coupling. Such an energy holds a constant of the PAW file, so only its shift is given, from a reference in the same supercell. Our own code aligns each cell with the perfect one by its far atoms' core levels, and takes out the potential of a charged defect's images, as Kumagai and Oba's point charges (Phys. Rev. B 89, 195205) in the crystal's calculated static permittivity. Bader charges are from critic2, with the smooth valence density summed in the whole density's basins, so they can differ from all-electron ones. The warm-ups start from neutral atoms' density, which in a charged cell draws a harmless warning from VASP's mixer (BRMIX).", "definitions": "A positive shift is to a higher binding energy. It's that between two peaks of one sample, with one Fermi level, in the limit of few defects. A defect that moves the Fermi level also moves all the peaks together, which isn't counted. A charged defect's own potential is counted, with no screening by free carriers or by a nearby defect of the other sign. The initial-state part is from the Kohn–Sham core level in the ground state, and the screening part is the rest, which is negative where the electrons screen the hole better than at the reference. The final state is the one that an SCF with a closed shell reached, and there are no satellites, widths or intensities. Few atoms lie beside a dilute defect, so a shift doesn't show that its peak could be seen. A small v is a vacancy.", "lab_check": "This method missed its lab check, whose mark was a mean miss of 25%. On 36 shifts of a host's atom with one or two known bonds changed, r²SCAN's mean miss was 0.63 eV, or 56% of the measured shifts' mean size (59% in HSE06 and 52% in PBEsol). Of the 34 that were measured at 0.3 eV or more, it gave 33 the right sign and 1 almost no shift, but it gave the smaller shift of Si–H in silicon the wrong sign. All are lines of O, C, Si, Ge or As, so no metal's line was checked, and none was measured at a lone defect in a bulk crystal. They are of the same bond at a surface, at an interface or in a film, where its strain, screening and charge differ. Our shift was too large in 13 of the 14 where our defect was charged (mostly O–H), and too small in 15 of the 22 where it was neutral. On 6 shifts between two forms of a guest, mostly in heavily doped or implanted samples, r²SCAN's mean miss was 2.55 eV (89%), with every sign right. Most of that miss is from two shifts in SiO₂ between forms of opposite charge, which it made about 2.5 times too large.", "known_error": "In our tests in r²SCAN, a cell about twice as large moved 35 shifts at 16 charged defects by a mean 0.02 eV (1.5% of their mean size) and at most 0.08, and 12 shifts at 6 neutral ones by a mean 0.04 eV (6%) and at most 0.15, at a deep defect in silicon. A cutoff of 600 eV with harder PAW files for the light elements moved 20 shifts by a mean 0.01 eV (0.7%). Like atoms' core levels in the perfect cells differ by up to 0.04 eV, and mostly by under 0.01, so a shift of under 0.1 eV means little. Searching 61 defects again, with three times the random moves, found a lower state at 7 of their 183 stable charges (4%).", "notes": ["With one k-point, atoms that should be alike beside a deep defect in silicon can differ in their places and shifts, and the most shifted of them is the one given. This host's narrow gap probably gives it the same error.", "For Be 1s, r²SCAN's initial-state shifts are rough, and so are its screening parts. The whole shifts aren't affected."], "lines": [{"line": "Be 1s", "atom": "Be1", "which": "the defect's own Be", "neighbours_in_r²SCAN": "3 Sb at 2.48 Å and 1 Te at 2.56 Å", "Bader_charge_in_r²SCAN_e": 1.45, "against": "the line of Be_Ga(-1) in the same crystal", "shift_eV": {"r²SCAN": 0.58, "HSE06": 0.6, "PBEsol": 0.54}, "agreement_between_methods": "The three methods agree on the sign. They span 0.06 eV, or 10% of their mean size.", "alignment_and_images_included_in_r²SCAN_eV": 0.15, "reference_sites_in_r²SCAN": [{"neighbours": "4 Sb at 2.48 to 2.49 Å", "Bader_charge_e": 1.43}]}, {"line": "Te 3d", "atom": "Te2", "which": "the defect's own Te", "neighbours_in_r²SCAN": "1 Be at 2.56 Å and 3 Ga at 2.75 Å", "Bader_charge_in_r²SCAN_e": -0.68, "against": "the line of Te_Sb(+1) in the same crystal", "note": "With the hole the far atoms feel only part of the charge that they do of a hole in the perfect crystal (65% in PBEsol). So some charge may have fallen towards that hole, or another final state may lie close by, and this shift is less sure.", "shift_eV": {"r²SCAN": -0.24, "HSE06": -0.25, "PBEsol": -0.22}, "agreement_between_methods": "The three methods agree on the sign. They span 0.03 eV, or 13% of their mean size.", "parts_in_r²SCAN_eV": {"initial_state": -0.3, "screening": 0.06}, "alignment_and_images_included_in_r²SCAN_eV": -0.16, "reference_sites_in_r²SCAN": [{"neighbours": "4 Ga at 2.76 Å", "Bader_charge_e": -0.49}]}, {"line": "Sb 3d", "atom": "Sb5", "which": "the Sb whose bonds the defect changes most, or one of several such, which is on or near a site of its own, 2.5 Å from the nearest part of the defect", "neighbours_in_r²SCAN": "1 Be at 2.48 Å and 3 Ga at 2.65 to 2.66 Å", "Bader_charge_in_r²SCAN_e": -0.62, "against": "the line of Sb in the perfect crystal", "shift_eV": {"r²SCAN": -0.17, "HSE06": -0.17, "PBEsol": -0.14}, "agreement_between_methods": "The three methods agree on the sign. They span 0.03 eV, or 19% of their mean size.", "parts_in_r²SCAN_eV": {"initial_state": -0.21, "screening": 0.04}, "alignment_and_images_included_in_r²SCAN_eV": -0.01, "reference_sites_in_r²SCAN": [{"neighbours": "4 Ga at 2.65 to 2.66 Å", "Bader_charge_e": -0.31}]}], "structure_in_r²SCAN": {"shape": "One Be lies on a 4-fold site of Ga, with 3 Sb at 2.48 Å and 1 Te at 2.56 Å. One Te lies on a 4-fold site of Sb, with 1 Be at 2.56 Å and 3 Ga at 2.75 Å. Those two atoms are 2.56 Å apart.", "largest_force_eV_per_Å": 0.02, "triplet_above_the_closed_shell_at_this_structure_and_k_point_eV": 0.86, "nearest_and_most_shifted_atoms": {"columns": "atom, x, y and z (Å from the defect's middle), Bader charge (e), and initial-state shift (eV; Be 1s, Ga 2p, Sb 3d and Te 3d) from its own site in the perfect crystal, or for one of the defect's own atoms from its reference. The initial-state shifts of Ga are rough here, with the d shell frozen, which has moved them by up to 0.6 eV, or more than their size", "rows": ["Be1 0.739 -0.738 0.738 +1.45 +0.51", "Te2 -0.739 0.738 -0.738 -0.68 -0.30", "Sb3 2.157 0.716 2.157 -0.62 -0.20", "Sb4 2.157 -2.157 -0.716 -0.62 -0.21", "Sb5 -0.716 -2.157 2.156 -0.62 -0.21", "Ga6 0.769 2.366 -2.366 +0.37 +0.34", "Ga7 -2.367 -0.769 -2.368 +0.37 +0.34", "Ga8 -2.367 2.368 0.770 +0.37 +0.34", "Ga9 3.746 -0.702 3.746 +0.31 -0.05", "Ga10 3.746 -3.746 0.702 +0.31 -0.05", "Ga11 0.702 -3.746 3.746 +0.31 -0.05", "Ga12 3.764 -0.762 -2.288 +0.31 -0.04", "Ga13 3.764 2.289 0.762 +0.31 -0.04", "Ga14 0.762 -3.764 -2.288 +0.31 -0.04", "Ga15 0.762 2.288 3.764 +0.31 -0.04", "Ga16 -2.288 -0.762 3.763 +0.31 -0.04", "Sb17 -3.868 0.822 -3.868 -0.31 +0.08", "Sb18 -3.869 3.869 -0.822 -0.31 +0.08"]}, "references": {"Be_Ga(-1)": "One Be lies on a 4-fold site of Ga, with 4 Sb at 2.48 to 2.49 Å.", "Te_Sb(+1)": "One Te lies on a 4-fold site of Sb, with 4 Ga at 2.76 Å."}, "primitive_cell_Å": ["3.0663 -3.0663 0.0000", "-3.0662 0.0000 -3.0659", "3.0663 3.0663 0.0000"], "supercell_matrix": [[3, 6, 3], [3, 0, 3], [3, 0, -3]], "nearest_image_Å": 18.4}, "run_times": ["r²SCAN relaxation in VASP, with core levels and a triplet's single point, 3 runs (216 atoms): 4,569 to 5,204 s each on 16 vCPUs (AMD EPYC, Intel Xeon).", "r²SCAN relaxation of the perfect cell in VASP, with core levels (216 atoms): 5,455 s on 16 vCPUs (Intel Xeon).", "r²SCAN single point in VASP, and its Bader charges in critic2, 4 runs (216 atoms): 3,990 to 4,642 s each on 16 vCPUs (AMD EPYC, Intel Xeon).", "r²SCAN single points without a core hole and with each, in VASP, from a semilocal warm-up, 4 runs (216 atoms): 3,869 to 8,481 s each on 16 vCPUs (AMD EPYC, Intel Xeon).", "HSE06 single point without a core hole, in VASP, from a semilocal warm-up, 4 runs (216 atoms): 14,538 to 23,189 s each on 16 vCPUs (AMD EPYC, Intel Xeon).", "HSE06 single point with a core hole, in VASP, from a semilocal warm-up, 6 runs (216 atoms): 12,823 to 18,902 s each on 16 vCPUs (AMD EPYC, Intel Xeon).", "PBEsol single points without a core hole and with each, in VASP, from a semilocal warm-up, 4 runs (216 atoms): 2,882 to 6,898 s each on 16 vCPUs (AMD EPYC, Intel Xeon).", "PBEsol single point without a core hole, in VASP, from a semilocal warm-up (216 atoms): 2,911 s on 16 vCPUs (AMD EPYC)."]}